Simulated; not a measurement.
{"formula": "LiU2O6", "space_group": "Pnn2", "property": "magnetic ground state among collinear orders", "method": {"name": "r²SCAN+U (U = 1 eV on uranium)", "program": "dft", "known_error": "On oxides and halides of Ce and uranium we have tested it on only two measured magnets, which are too few to give its error."}, "notes": ["The moments are spins alone, and a site's is that within a sphere whose radius is about 0.4 of its atom's shortest bond.", "A label such as U2 counts that element's sites, in the structure's order.", "The values with spin–orbit coupling rest on a further run, with no atom moved and the spins started along c. All the others leave it out. A small change in an actinide's spin doesn't show that the coupling matters little.", "The moments on uranium are the spins alone, without the orbital moment, which opposes the spin and is usually as large or larger. The real moments on uranium, and their order, may be quite different, or they may vanish.", "In our tests on UO₂, CeO₂ and CeF₃, the gap in r²SCAN+U was about 1 to 3 eV too narrow (against the measured gaps in Chen and Kaltsoyannis, J. Phys. Chem. C 126, 11426, 2022; Lukens et al., Chemical Science, 2023; and Itoh et al., Journal of Luminescence, 2009).", "With spin–orbit coupling a gap in r²SCAN+U is usually too narrow, so it needn't be nearer the real one than the gap without.", "With a U, an order of the f orbitals can distort a crystal far more than it really does."], "caution": "Some of these results are doubtful; see the notes after them.", "values": {"magnetic_order": "ferromagnetic", "kind_of_order_is_decided_in_this_method": false, "net_moment_μB_per_formula_unit": 1.0, "magnetisation_T": 0.091, "site_moments_μB": {"U2": 0.91}, "with_spin_orbit": {"sizes_of_spin_moments_μB": {"U": {"from": 0.01, "to": 0.84}}, "net_spin_moment_μB_per_formula_unit": 0.93}, "without_it_on_the_same_k_points": {"sizes_of_spin_moments_μB": {"U": {"from": 0.02, "to": 0.91}}, "net_spin_moment_μB_per_formula_unit": 1.0}, "list_of_orders": [{"order": "spins opposed in all of the U2–U2 pairs at 5.11 Å, all at 5.41 Å and half at 5.96 Å", "energy_meV_per_magnetic_atom": 0.0}, {"order": "parallel spins", "energy_meV_per_magnetic_atom": 0}, {"order": "spins opposed in all of the U2–U2 pairs at 5.11 Å, none at 5.41 Å and half at 5.96 Å", "energy_meV_per_magnetic_atom": 0.0}, {"order": "spins opposed in none of the U2–U2 pairs at 5.11 Å, none at 5.41 Å and half at 5.96 Å", "energy_meV_per_magnetic_atom": 0.1}]}, "structure": {"cell": {"a": 5.111, "b": 5.41, "c": 9.305}, "sites": [["Li", "2a", 0, 0, 0], ["U", "2b", 0, 0.5, 0.1805], ["U", "2b", 0, 0.5, 0.8129], ["O", "4c", 0.1803, 0.3396, 0.0016], ["O", "4c", 0.2285, 0.8162, 0.1713], ["O", "4c", 0.2394, 0.827, 0.8222]], "relaxed_in": "r²SCAN+U (U = 1 eV on uranium)", "starting_structure": "a calculated one from the Alexandria database"}, "ground_state": {"method": "r²SCAN+U", "program": "dft", "energy_above_hull_meV_per_atom": 69}, "notes_on_the_results": {"notes": ["By their coarse meshes of k-points, the list's energies can be several meV off.", "The lowest orders that were compared lie within 1 meV per magnetic atom of each other, so in this method the crystal would order only below about 10 K, if at all, unless other pairs of spins couple more strongly.", "The crystal's relaxation began in space group Pnnm with 18 atoms in the primitive cell, and didn't keep that symmetry.", "The magnetic order is undecided, since the lowest states are too close to rank with confidence. One of them has opposed spins and no net moment, and the values are for another.", "This is the lowest state found from nine collinear starts. The list's distances and energies, per magnetic atom, are from rougher runs with fewer k-points, on the structure relaxed from parallel spins. With the full k-points, and relaxed only where that promised a gain, the best other state lies within 0.1 meV per magnetic atom of it. The list leaves out further states, from +0.1 up. The atoms that count as magnetic here are half of the U.", "The electrons with a U may settle in several states, and this is the lowest that a search found in this cell. The orbitals with a U have less symmetry than the starting structure, and the atoms were free to follow. A run that starts from free atoms' orbitals, with high parallel spins, ends instead in a metal. That lies 20 meV per atom above the lowest state that a search of the orbitals finds, with both on a starting guess that a learned potential had relaxed and DFT hadn't."]}}